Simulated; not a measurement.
{"formula": "SrLa2PtO5", "space_group": "P4/mbm", "property": "electronic permittivity and Born charges", "method": {"name": "HSE06 perturbation theory, with the ions held, on the structure from r²SCAN", "program": "dft", "known_error": "In our tests of HSE06 on 19 crystals without moments, the electronic permittivity was typically 2% from the measured one, and at worst 35% too low."}, "notes": ["The indices and the reflectance, at normal incidence, hold well below the gap and above the vibrations, and the polarisability is by Clausius and Mossotti's relation. A single permittivity is a mean over directions, and the single index and the reflectance follow from the mean electronic permittivity. The principal indices are listed lowest first, and the birefringence is their spread.", "Tensors have x along a and y in the plane of a and b, and a Born tensor is that of the atom at its site's listed position, with a row for each direction of the field. An element's sites are numbered in the structure's order.", "The values leave out spin–orbit coupling.", "The remaining notes are on the crystal's structure and ground state.", "In our tests on compounds of Rh, Ir, Pd, Pt or Au with oxygen or a halogen, the gap in r²SCAN was typically 30 to 50% narrower than HSE06's, which may itself be too wide.", "With spin–orbit coupling a gap in r²SCAN is usually too narrow, so it needn't be nearer the real one than the gap without."], "caution": "Some of these results are doubtful; see the notes after them.", "values": {"electronic_permittivity": 4.73, "refractive_index": 2.17, "principal_refractive_indices": [2.155, 2.155, 2.215], "birefringence": 0.06, "reflectance_below_the_gap": 0.137, "electronic_polarisability_Å3_per_formula_unit": 18.3, "electronic_permittivity_tensor": [[4.64, 0, 0], [0, 4.64, 0], [0, 0, 4.9]], "born_charges_e": [{"site": "Sr", "mean": 2.73, "tensor": [[2.81, -0.04, 0], [0.04, 2.81, 0], [0, 0, 2.55]]}, {"site": "La", "mean": 4.38, "tensor": [[4.41, 0.5, 0], [0.5, 4.41, 0], [0, 0, 4.32]]}, {"site": "Pt", "mean": 0.84, "tensor": [[0.27, -1.42, 0], [-1.42, 0.27, 0], [0, 0, 1.99]]}, {"site": "O1", "mean": -2.72, "tensor": [[-3.13, 0.35, 0], [-0.35, -3.13, 0], [0, 0, -1.89]]}, {"site": "O2", "mean": -2.4, "tensor": [[-2.19, -0.56, 0.56], [-0.56, -2.19, 0.56], [0.79, 0.79, -2.82]]}]}, "structure": {"cell": {"a": 6.852, "c": 5.877}, "sites": [["Sr", "2a", 0, 0, 0], ["La", "4h", 0.1739, 0.6739, 0.5], ["Pt", "2d", 0, 0.5, 0], ["O", "2b", 0, 0, 0.5], ["O", "8k", 0.3545, 0.8545, 0.242]], "relaxed_in": "r²SCAN", "starting_structure": "a calculated one from the Alexandria database"}, "ground_state": {"method": "r²SCAN", "program": "dft", "energy_above_hull_meV_per_atom": 41, "magnetic_order": "none"}, "notes_on_the_results": {"notes": ["The structure's stability wasn't tested in HSE06. In r²SCAN a vibration at Γ is imaginary, at 58i cm⁻¹."]}, "run_times": {"this_property": ["HSE06 single point (18 atoms, 3×3×3 k-mesh): 14 s on 16 vCPUs (AMD EPYC).", "HSE06 DFPT permittivity and Born charges with their ground state (18 atoms, 3×3×3 k-mesh, further k-points of its own for the field's response): 45 s on 32 vCPUs (Intel Xeon).", "Together these used 28 vCPU-minutes."]}}